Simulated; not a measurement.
{"formula": "CaMgSi2O6", "space_group": "C2/c", "property": "point defect", "of": {"defect": "O vacancy", "site": ["O", "8f", 0.1272, 0.096, 0.6861]}, "method": {"name": "DD-RSH-CAM supercell at one k-point, with the atoms held where r²SCAN left them after a search in PBEsol, and corrected for its size", "program": "VASP 6.6.1, with our DFT code for the band gap and the permittivities, and pydefect 0.10.1 for the correction", "known_error": "Seven anion vacancies' levels were 0.2 eV from measured ones on average."}, "notes": ["Only the nearest neighbours are listed, so longer bonds may be left out.", "In our tests on nine oxides of Zn, Cd or main-group metals, DD-RSH-CAM's gap was always wider than the measured one, by 0.7 eV on average. So this gap may be too wide, and levels may lie nearer one edge or both than is given.", "The remaining notes are on the crystal's structure and ground state.", "The gap in r²SCAN is typically 20 to 30% too narrow, by our tests."], "caution": "Some of these results are doubtful; see the notes after them.", "structure": {"cell": {"a": 10.012, "b": 9.699, "c": 5.505, "beta": 110.84}, "sites": [["Ca", "4e", 0, 0.107, 0.25], ["Mg", "4e", 0, 0.7601, 0.25], ["Si", "8f", 0.1996, 0.417, 0.1987], ["O", "8f", 0.1143, 0.2751, 0.1114], ["O", "8f", 0.1272, 0.096, 0.6861], ["O", "8f", 0.1547, 0.4882, 0.4315]], "relaxed_in": "r²SCAN", "starting_structure": "a calculated one from the Materials Project"}, "values": {"host_band_gap_eV": 9.04, "stable_charges": [2, 0], "further_charges_may_be_stable": true, "transition_levels": [{"charges": "+2/0", "above_valence_band_eV": 5.45, "below_conduction_band_eV": 3.6}]}, "ground_state": {"method": "r²SCAN", "program": "our DFT code", "energy_above_hull_meV_per_atom": 80, "magnetic_order": "none"}, "notes_on_the_results": {"notes": ["Charges from +2 to 0 were calculated, in a supercell of 60 atoms whose images lie 9.6 Å apart. There, at one mean-value k-point, away from Γ, VASP relaxed eight defect structures with PBEsol, and then, with r²SCAN, the best at each charge that the defect held. A relaxation stops, often at its first step in the second functional, once it is predicted to gain under 4 meV more in the first or 8 meV in the second, and that gain is counted. One that runs out of steps may have up to 50 meV left. The size correction (after Kumagai and Oba) uses a static permittivity of 6.0 to 7.0 by axis. Of three sites it is on the one that is lowest at a charge of +2, by 0.78 and 0.90 eV in PBEsol. Its other charges were started only there, and on another site its levels may differ.", "VASP then ran DD-RSH-CAM on three of the defect's structures and on the perfect cell, with the atoms held. Those are the states that were stable in r²SCAN or might become so, and the hybrid hasn't tested any other charge. The valence-band top is the perfect cell's highest level, moved by r²SCAN's step from its k-point to the true top, and the gap of 9.0 eV is DD-RSH-CAM's by our DFT code. DD-RSH-CAM's share of exact exchange falls from 100% at short range to 38% at long range, which is the inverse of the crystal's electronic permittivity, and is half way between at 0.3 Å.", "As the Fermi level rises through the gap, the defect's charge goes from +2 to 0. (+2/0) lies 5.45 eV above the valence-band top and 3.60 eV below the conduction-band bottom. It takes more than one electron at once (negative U), and there the charge +1 lies 0.29 eV higher. No negative state was found to be stable in the gap.", "Counting from the valence-band top, the study from r²SCAN's energies, in HSE06's gap of 6.5 eV, has (+2/0) at 3.68 eV. That puts (+2/0) 2.83 eV below HSE06's conduction-band bottom.", "At a charge of +2, one Si atom nearby moves 1.2 Å away from the site, and then has 4 O at 1.57 to 1.83 Å. At a charge of 0, its nearest Si (at first 1.63 Å away) moves about 0.25 Å inwards.", "At a charge of 0, DD-RSH-CAM leaves a force of 1.1 eV/Å, net of any in the perfect cell, on an atom, so that state might gain up to some tenths of an eV by relaxing.", "No run was made at a negative charge, since the search stops where PBEsol shows no level of the defect's own for more electrons, so such a state isn't ruled out.", "The remaining notes are on the crystal's structure and ground state.", "The crystal lies 80 meV per atom above another structure of this formula, a measured one (COD 1000007) in space group C2/c too but with its atoms arranged differently."]}, "run_times": {"this_property": ["Our DFT code, r²SCAN DFPT permittivity and Born charges with their ground state (20 atoms, 36 k-points, further k-points of its own for the field's response): 23 s on 16 vCPUs (Intel Xeon).", "Our DFT code, RPA@r²SCAN dielectric matrix at one q-point with its ground state (20 atoms, 2 k-points, 1,042 empty bands, 150 eV screening cutoff): 13 s on 16 vCPUs (AMD EPYC).", "Our DFT code, DD-RSH-CAM single point (20 atoms, 24 k-points): 24 s on 16 vCPUs (AMD EPYC).", "Our DFT code, DD-RSH-CAM's screened stand-in single point with band energies (20 atoms, 24 k-points, bands at 1 k-point): 72 s on 16 vCPUs (Intel Xeon).", "Our DFT code, r²SCAN single point (20 atoms, 36 k-points): 12 s on 4 vCPUs (AMD EPYC).", "Our DFT code, HSE06 single point with band energies (20 atoms, 24 k-points, bands at 1 k-point): 49 s on 16 vCPUs (AMD EPYC).", "Our DFT code, r²SCAN single point with band energies (20 atoms, 75 k-points, bands at 4 k-points): 17 s on 4 vCPUs (AMD EPYC).", "Our DFT code, r²SCAN DFPT Γ-point phonons, permittivity and Born charges with their ground state (20 atoms, 36 k-points, further k-points of its own for the field's response): 26 s on 16 vCPUs (AMD EPYC).", "pydefect, finite-size charge corrections, 10 runs: 1 to 3 s each on 4 vCPUs (AMD EPYC), summing to 23 s.", "Its runs, timed or not, include those on the perfect crystal, and the semilocal search for the defect's structures."]}}